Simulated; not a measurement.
{"formula": "USCl3", "space_group": "Imma", "property": "effective masses", "method": {"name": "r²SCAN+rVV10 without spin–orbit coupling or phonons, as the bare bands' conductivity masses, averaged over each edge's carriers at 300 K", "program": "The DFT code and BoltzTraP2 26.3.1"}, "notes": ["A carrier's mass is the harmonic mean over directions.", "The distance to the next band is the least at one k-point, among the states within 0.1 eV of the edge.", "The moments are held in their order, which a real crystal may have lost at 300 K. Another order, even of nearly the same energy, can halve or double a heavy mass.", "Values are capped at 50 mₑ. A heavier mass is only rough, and the interpolation's noise can make it far too light.", "In reality an actinide's 5f bands are much changed by spin–orbit coupling and by correlation, which are left out, so the figures for any edge that is made of them are only a rough guide.", "The remaining notes are on the crystal's structure and ground state.", "A partly filled 5f shell has several states in r²SCAN, and a calculation can end in one that is up to 0.1 eV per atom above the lowest, with another gap and another ranking of the magnetic orders. In our tests against measurement, r²SCAN bound uranium's fluorides and chlorides too strongly, by 0.06 to 0.24 eV per atom, and most at its highest valences.", "The ground state's moments on uranium are the spins alone, without the orbital moments that spin–orbit coupling brings. The real moments on uranium, and their order, may be quite different, or they may vanish.", "r²SCAN puts the filled 5f levels of uranium too high and the empty ones too low, so the real gap may be much wider than r²SCAN's, as it was by 1.5 to 2 eV in our tests of three dioxides.", "With spin–orbit coupling a gap in r²SCAN+rVV10 is usually too narrow, so it needn't be nearer the real one than the gap without.", "r²SCAN+rVV10 can choose the wrong magnetic order, or give one to a crystal that really has none."], "caution": "Some of these results are doubtful; see the notes after them.", "values": {"electron_mass_mₑ": 30, "electron_masses_by_direction_mₑ": {"along a": 19, "along b": 34, "along c": 49}, "electron_density_of_states_mass_mₑ": 14, "effective_density_of_conduction_states_at_300_K_per_cm3": 1.3e+21, "distance_to_the_next_conduction_band_of_its_spin_eV": 0.0, "hole_mass_mₑ": "over 50", "hole_masses_by_direction_mₑ": {"along c": "over 50", "along a": "over 50", "along b": "over 50"}, "hole_density_of_states_mass_mₑ": 31, "effective_density_of_valence_states_at_300_K_per_cm3": 4.3e+21, "distance_to_the_next_valence_band_of_its_spin_eV": 0.0}, "structure": {"cell": {"a": 8.015, "b": 8.616, "c": 8.245}, "sites": [["U", "4c", 0.25, 0.25, 0.25], ["S", "4e", 0, 0.25, 0.0582], ["Cl", "4e", 0, 0.25, 0.4665], ["Cl", "8g", 0.25, 0.5389, 0.25]], "relaxed_in": "r²SCAN+rVV10", "starting_structure": "a calculated one from the Alexandria database"}, "ground_state": {"method": "r²SCAN+rVV10", "program": "dft", "energy_above_hull_meV_per_atom": 143, "magnetic_order": "antiferromagnetic"}, "notes_on_the_results": {"notes": ["Holes: 84 mₑ along c, 110 along a and 150 along b, with a harmonic mean of 110. Their density-of-states mass, with all bands and valleys, is 30.9 mₑ. At the edge's own wavevector, the next band of its spin lies 0.01 eV lower. Among the states within 0.1 eV of the edge, that vertical distance falls to zero.", "The gap of these bands, 1.18 eV, is well under HSE06's, 2.13, so their edges may be other states than the real ones, or have other shapes.", "The magnetic cell is twice as large as the crystal's primitive cell. That folds the bands, so the next band can be the same one, brought from another wavevector."], "on_the_method": {"known_error": "We have no test on magnets or on bands as narrow as its electrons' and holes', whose masses depend strongly on the functional, and whose real carriers often hop as small polarons."}}, "run_times": {"this_property": ["r²SCAN+rVV10 single point with band energies, 6 runs (20 atoms, 96 k-points, spin-polarised): from 14 s (bands at 26 k-points) to 2.2 min (bands at 320 k-points) on 16 vCPUs, summing to 6.8 min.", "BoltzTraP2, band interpolation and Boltzmann transport (20 atoms, 24 bands, 300 irreducible k-points): 5 s on 4 vCPUs (AMD EPYC).", "Together these used 1.8 vCPU-hours."]}}